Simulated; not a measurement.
{"formula": "NiTiO3", "space_group": "R-3", "property": "the optical frequencies, with the atoms that move in each", "method": {"name": "lattice dynamics at Γ, starting from the crystal as relaxed in RPBE", "program": "our DFT code", "run_in": "RPBE", "as_run": ["Our DFT code calculated the vibrations at Γ by perturbation theory in RPBE, for the relaxed crystal, in its magnetic order."], "in_general": "The harmonic frequencies at the zone centre of the primitive cell are calculated in the ground state's own method and magnetic order, for a metal or an insulator. They leave out the longitudinal shift, anharmonicity and the rest of the zone, so they can't show that a crystal is stable. Against 15 or more crystals' measurements, r²SCAN's and HSE06's highest frequency was typically 2 or 3% off, more if soft. Our DFT code gives the force constants, or VASP the forces on displaced atoms, from which our own scripts take them. The scripts impose the crystal's symmetry and the acoustic sum rule, and find the modes."}, "notes": ["Our DFT code calculated the vibrations at Γ by perturbation theory in RPBE, for the relaxed crystal, in its magnetic order."], "values": {"lowest_optical_vibration_at_Γ_in_cm⁻¹": 171, "highest_vibration_at_Γ_without_the_longitudinal_shift_in_cm⁻¹": 638}, "structure": {"cell": {"a": 5.103, "c": 14.032}, "sites": [["Ni", "6c", 0, 0, 0.1519], ["Ti", "6c", 0, 0, 0.3579], ["O", "18f", 0.0147, 0.6987, 0.2531]], "relaxed_in": "RPBE", "starting_structure": "a measured one from the Crystallography Open Database"}, "notes_on_the_results": {"notes": ["Optical vibrations at Γ in cm⁻¹, each with the element that has the largest share of its kinetic energy: 171 (84% Ni), 200 (×2, 90% Ni), 207 (×2, 46% Ti), 218 (83% Ti), 257 (56% Ni), 266 (×2, 92% O), 268 (×2, 78% O), 295 (×2, 53% O), 334 (61% O), 364 (99% O), 388 (×2, 94% O), 419 (×2, 70% O), 420 (99% O), 430 (73% O), 496 (×2, 85% O), 552 (×2, 84% O), 626 (95% O), 638 (98% O). In a polar crystal these are the transverse frequencies.", "Each element's frequency in cm⁻¹, if one of its atoms moved in every primitive cell, all in step, with the other atoms held, as a root mean square over sites and directions: Ni 199, Ti 309 and O 416. The root mean square of all the frequencies at Γ, with the three acoustic ones as zero, is 362 cm⁻¹."]}, "run_times": {"this_calculation": ["Our DFT code, RPBE DFPT Γ-point phonons with their ground state (10 atoms, 6×6×6 k-mesh, spin-polarised): 8.9 min on 16 vCPUs (Intel Xeon)."]}}